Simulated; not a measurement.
{"formula": "Y6AlS5", "space_group": "C2/m", "property": "plasma frequency and Fermi velocity", "method": {"name": "r²SCAN", "program": "The DFT code and BoltzTraP2 26.3.1", "known_error": "In our tests on 28 metals, its plasma frequencies missed the measured ones by 13% in the median and were mostly too high, most of all in the magnets Fe and FeSn, at 1.7 and 2.6 times the measured."}, "notes": ["BoltzTraP2 interpolated the bands from 654 irreducible k-points. The sums over the Fermi surface are at 300 K, without spin–orbit coupling. The plasma frequency is Drude's, unscreened. All electrons are taken to have one mean free path λ, which isn't calculated. Correlations that make electrons heavier are left out."], "structure": {"cell": {"a": 6.904, "b": 11.919, "c": 6.877, "beta": 109.45}, "sites": [["Y", "4i", 0.2518, 0, 0.75], ["Y", "8j", 0.2489, 0.3325, 0.7492], ["Al", "2a", 0, 0, 0], ["S", "2d", 0, 0.5, 0.5], ["S", "4g", 0, 0.3335, 0], ["S", "4h", 0, 0.167, 0.5]], "relaxed_in": "r²SCAN", "starting_structure": "a calculated one from the Alexandria database"}, "values": {"plasma_frequency_eV": 4.09, "rms_fermi_velocity_1e5_m_per_s": 6.54, "resistivity_times_mean_free_path_1e-16_ohm_m2": 19.8, "lowest_plasma_frequency_eV": 3.94, "highest_plasma_frequency_eV": 4.33, "resistivity_times_mean_free_path_along_best_axis_1e-16_ohm_m2": 18.3, "resistivity_times_mean_free_path_along_worst_axis_1e-16_ohm_m2": 21.1}, "ground_state": {"method": "r²SCAN", "program": "dft", "energy_above_hull_meV_per_atom": 34, "magnetic_order": "none"}, "notes_on_the_results": {"notes": ["The plasma frequency is 4.33 eV normal to the ab plane, 3.99 along a and 3.94 along b, with a root mean square of 4.09. On their own k-mesh, these sums have 0.33 states per eV and atom at the Fermi level.", "The resistivity times λ is 18.3 × 10⁻¹⁶ Ω m² normal to the ab plane, 20.2 along b and 21.1 along a, with a harmonic mean of 19.8."]}, "run_times": {"this_property": ["r²SCAN single point with band energies, 5 runs (12 atoms, 192 k-points): from 12 s (bands at 251 k-points) to 20 s (bands at 320 k-points) on 16 vCPUs (AMD EPYC), summing to 83 s.", "BoltzTraP2, band interpolation and Boltzmann transport, 3 runs (12 atoms, 5 bands): from 5 s (94 irreducible k-points) to 6 s (654 irreducible k-points) on 4 vCPUs (AMD EPYC), summing to 16 s.", "Together these used 23 vCPU-minutes."]}}